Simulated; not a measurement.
{"material": "amorphous Si₂₉In₁₄Te₃₈Se₁₉", "nominal_atomic_percent": {"In": 14.0, "Se": 19.0, "Si": 29.0, "Te": 38.0}, "how_its_cells_were_made": "A learned potential (a NEP) cooled 6 melts of about 100 atoms (starting temperature 1200 K) at 0.7 K/ps, under 0.3 GPa, and another, PET-MAD, annealed them. VASP, in r²SCAN+rVV10 without spin, then relaxed each glass's atoms and volume at 0 K. The melts were cooled under a load, which was chosen to bring six trial glasses near their measured densities. So fast a quench leaves more disorder than a real glass has, and the composition may really crystallise or unmix.", "cell": "Number 1 of 6. One cell's values scatter about the glass's.", "atoms_in_the_cell": {"In": 14, "Se": 19, "Si": 29, "Te": 38}, "structure": {"method": "A learned potential's quench, last relaxed in r²SCAN+rVV10 by our DFT code.", "cubic_cell_side_angstrom": 14.768, "positions_angstrom": {"In": [[5.03, 13.96, 6.79], [7.22, 2.05, 3.52], [9.06, 9.46, 5.53], [4.17, 5.04, 11.91], [7.64, 12.08, 4.54], [2.49, 2.19, 4.47], [13.63, 14.03, 2.16], [4.67, 1.0, 3.04], [12.4, 5.17, 5.27], [4.57, 3.39, 7.83], [8.45, 12.2, 13.4], [6.22, 1.88, 14.36], [12.61, 2.8, 1.15], [8.69, 6.03, 2.23]], "Se": [[13.39, 10.17, 7.4], [2.2, 6.58, 3.09], [3.44, 10.8, 12.98], [11.23, 5.49, 2.07], [3.88, 12.84, 9.99], [1.36, 3.68, 13.7], [6.63, 6.75, 7.56], [11.84, 0.71, 10.94], [1.33, 7.8, 6.78], [1.08, 8.11, 11.55], [9.11, 2.82, 11.89], [4.29, 3.4, 1.3], [12.32, 7.99, 4.85], [10.77, 11.52, 12.47], [2.45, 11.08, 6.98], [7.07, 2.91, 8.36], [0.71, 3.1, 2.5], [1.4, 13.77, 2.18], [10.88, 8.99, 0.61]], "Si": [[6.25, 5.97, 5.41], [10.3, 0.56, 3.2], [10.43, 13.46, 1.79], [1.1, 10.02, 10.26], [2.42, 8.74, 13.34], [9.79, 9.66, 11.65], [1.48, 9.35, 0.65], [5.81, 8.04, 4.31], [0.86, 4.09, 8.68], [2.23, 0.3, 0.5], [6.17, 12.52, 10.25], [2.18, 9.42, 5.36], [3.28, 10.75, 10.71], [0.53, 7.69, 1.98], [6.69, 10.21, 10.56], [11.72, 6.86, 0.35], [13.26, 12.08, 8.62], [3.54, 8.43, 3.64], [11.62, 3.97, 9.0], [11.26, 2.92, 11.08], [7.68, 5.05, 8.7], [12.67, 10.01, 1.64], [1.93, 2.05, 12.21], [13.72, 8.76, 3.32], [10.96, 6.05, 13.0], [0.82, 9.72, 7.92], [12.07, 0.24, 8.66], [8.83, 4.97, 12.68], [2.21, 2.67, 0.85]], "Te": [[4.58, 14.24, 0.56], [7.51, 9.47, 12.92], [14.21, 6.5, 0.01], [10.85, 12.81, 8.58], [3.02, 5.42, 9.26], [0.41, 10.68, 4.07], [3.68, 10.08, 1.72], [3.16, 1.01, 7.55], [1.2, 14.55, 13.01], [8.25, 4.59, 4.64], [14.27, 14.19, 7.68], [11.93, 14.16, 14.66], [11.8, 11.83, 3.23], [12.62, 1.14, 3.98], [11.18, 2.18, 7.32], [7.66, 8.62, 2.65], [4.07, 6.93, 13.95], [10.05, 5.78, 8.24], [0.45, 2.11, 10.17], [4.41, 2.23, 11.73], [7.11, 14.1, 11.92], [8.1, 12.68, 1.35], [9.31, 2.17, 1.55], [4.72, 8.91, 9.76], [12.68, 4.21, 12.71], [4.78, 13.04, 4.26], [14.35, 10.91, 14.74], [8.8, 0.27, 5.2], [14.08, 11.62, 10.98], [11.63, 7.93, 11.47], [13.6, 5.64, 8.93], [7.12, 6.02, 11.04], [7.3, 13.06, 8.04], [4.07, 4.77, 5.43], [5.89, 9.75, 6.08], [7.33, 5.2, 14.67], [0.58, 3.65, 6.23], [8.78, 9.66, 9.3]]}}, "density": {"method": "The volume that VASP's r²SCAN+rVV10 gave after the learned potential's quench.", "known_error": "It was about 4% under the measured density in 32 chalcogenide glasses and films.", "g_per_cm3": 4.52}, "thermal_conductivity": {"method": "Calculated by the harmonic theory of Allen and Feldman, in r²SCAN+rVV10 without spin, by our plane-wave PAW DFT code. That relaxed the cell's atoms again at its volume, to 0.003 eV/Å, and found its force constants by perturbation theory, at 300 eV and Γ. They were interpolated to 4×4×4 wavevectors, with the long-ranged forces of the Born charges. A mode's diffusivity sums its couplings to the others by the heat flux, and we gave that sum's delta function a Gaussian's standard deviation of 0.36 meV, which is four spacings of the lower half of the modes. The modes have Bose–Einstein statistics, and the structure is frozen at every temperature. Anharmonicity, the long free paths of sound waves, any electrons' heat and a film's interfaces are left out.", "known_error": "It usually reads low, and it failed its check on changes. For about 35 chalcogenide glasses and films at room temperature, it gave a median of about 0.75 of the measured value, and 0.6 to 1.15 for eight in ten. Most bulk selenides read about 0.7, as did Ge₂Sb₂Te₅, the best-measured film, while one laboratory's films and two Te-rich glasses mostly read high. It followed the changes among bulk Ge–Ga–Se glasses, but among like tellurides it did worse than assuming none. Other temperatures are unchecked, and many such glasses soften or crystallise below 600 K.", "at_300_k_w_per_m_k": 0.138, "along_x_y_and_z_at_300_k_w_per_m_k": [0.145, 0.116, 0.153], "by_temperature_w_per_m_k": {"100 K": 0.123, "150 K": 0.131, "200 K": 0.134, "250 K": 0.136, "300 K": 0.138, "400 K": 0.139, "500 K": 0.14, "600 K": 0.14}}, "dielectric_response": {"method": "Perturbation theory in r²SCAN+rVV10 by our DFT code, on one shifted k-point, with the ions' part from the harmonic modes at Γ. One soft mode can dominate that part in a cell.", "known_error": "These weren't checked against measurements, and defect levels in a quenched cell's gap can inflate them. In 99 chalcogenide cells the electronic constant was a median 6% above that of a method in VASP, and the static one 9%. In this cell, the program warned that the k-points may be too few for this response.", "electronic_dielectric_constant": 9.03, "static_dielectric_constant": 16.6, "mean_born_charges_e": {"In": 2.33, "Se": -1.65, "Si": 1.8, "Te": -1.4}}, "run_times": ["r²SCAN+rVV10 relaxation, perturbation theory with a field and Allen–Feldman sums in our DFT code (100 atoms): 1,074 s on 16 vCPUs (AMD EPYC)."]}